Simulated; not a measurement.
{"formula": "Ag3MoI2Br6", "space_group": "C2/m", "property": "magnetic ground state among collinear orders", "method": {"name": "r²SCAN+U+rVV10 (U = 2.7 eV on Mo)", "program": "dft", "known_error": "On oxides and halides with a U in our tests, it told rightly whether a magnet has a net moment or is an antiferromagnet in 158 of 184, missed measured ordered moments by 0.3 μB on average, and gave an order to 10 of 11 that really have none. Its competing phases and elements may have used any of our builds. Put on one zero, their energies agreed within 0.13 meV per atom in nine of ten, but about one magnetic run in fifty ended in another state."}, "notes": ["The moments are spins alone, and a site's is that within a sphere whose radius is about 0.4 of its atom's shortest bond. That holds only a third to three quarters of a 4d or 5d ion's spin.", "A label such as Ag1 counts that element's sites, in the structure's order.", "The values with spin–orbit coupling rest on a further run, with no atom moved and the spins started along c. All the others leave it out.", "The polarisation is averaged over about 0.1 eV."], "caution": "Some of these results are doubtful; see the notes after them.", "values": {"magnetic_order": "ferromagnetic", "kind_of_order_is_decided_in_this_method": true, "net_moment_μB_per_formula_unit": 1.5, "magnetisation_T": 0.051, "site_moments_μB": {"Ag1": -0.06, "Ag2": -0.15, "Mo": 2.2, "I": -0.18, "Br1": -0.09, "Br2": -0.06}, "spin_polarisation_at_fermi_level_percent": 11, "with_spin_orbit": {"sizes_of_spin_moments_μB": {"Mo": 2.2, "I": 0.15}, "net_spin_moment_μB_per_formula_unit": 1.74}, "without_it_on_the_same_k_points": {"sizes_of_spin_moments_μB": {"Mo": 2.2, "I": 0.17}, "net_spin_moment_μB_per_formula_unit": 1.57}, "list_of_orders": [{"order": "parallel spins", "energy_meV_per_magnetic_atom": 0}, {"order": "spins opposed in all of the Mo–Mo pairs at 6.20 Å, none at 7.78 Å and none at 8.08 Å", "energy_meV_per_magnetic_atom": 5.8}, {"order": "spins opposed in none of the Mo–Mo pairs at 6.20 Å, half at 7.78 Å and 1/4 at 8.08 Å", "energy_meV_per_magnetic_atom": 7.4}, {"order": "spins opposed in none of the Mo–Mo pairs at 6.20 Å, all at 7.78 Å and half at 8.08 Å", "energy_meV_per_magnetic_atom": 13.3}]}, "structure": {"cell": {"a": 14.151, "b": 7.785, "c": 6.197, "beta": 91.81}, "sites": [["Ag", "2a", 0, 0, 0], ["Ag", "4f", 0.25, 0.25, 0.5], ["Mo", "2d", 0, 0.5, 0.5], ["I", "4i", 0.1775, 0, 0.2205], ["Br", "4i", 0.355, 0, 0.7458], ["Br", "8j", 0.0817, 0.2603, 0.737]], "relaxed_in": "r²SCAN+U+rVV10 (U = 2.7 eV on Mo)", "starting_structure": "a calculated one from the Alexandria database"}, "ground_state": {"method": "r²SCAN+U+rVV10", "program": "dft", "energy_above_hull_meV_per_atom": 54}, "notes_on_the_results": {"notes": ["By their coarse meshes of k-points, the list's energies can be several meV off.", "This is the lowest state found from 19 collinear starts. The list's distances and energies, per Mo, are from rougher runs with fewer k-points, on the structure relaxed from parallel spins. With the full k-points, and relaxed only where that promised a gain, the best other state of short period lies 8.4 meV per Mo higher. An order that turns over less often, as with two layers up and two down, or unevenly, as with one spin in four, lies closer to parallel spins, at 0 meV per Mo in the rougher runs, but isn't counted as the best other state. The list leaves out further states, from +27 up.", "The electrons with a U may settle in several states, and this is the lowest that a search found in this cell.", "It isn't a half-metal: the minority spin has a gap of 2.81 eV, but the Fermi level lies 0.17 eV below it.", "The crystal comes out as a metal with its U, which suits insulators: a U favours moments, and an order of charges or orbitals that would open a gap can be missed."]}}